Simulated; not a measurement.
{"formula": "ZnSc2O4", "space_group": "Fd-3m", "property": "lattice thermal conductivity", "of": {"temperature_K": 300}, "method": {"name": "the phonons' Boltzmann equation with three-phonon, four-phonon and isotope scattering, and wave-like tunnelling between branches, on forces from r²SCAN", "program": "The DFT code, phono3py 4.13 and FourPhonon 1.3, with our own scripts for the force constants", "known_error": "In our test of r²SCAN near 300 K on 44 crystals that are bonded in three dimensions, it lay typically 13% above single crystals' measured values and 50% above polycrystals', and one in ten was off by a factor of 2."}, "notes": ["The crystal is taken as perfectly ordered, and any mixing of its elements on one kind of site, as in a solid solution, would usually lower the conductivity, and greatly if their masses differ widely.", "The conductivity is a mean over directions, for the perfect lattice as it is at 0 K, whether or not that survives to this temperature.", "The force constants were fitted to the forces in 44 randomly displaced supercells, with Born charges found by perturbation theory with r²SCAN.", "The strongest bonds set the cubic forces' share, which says little of a loosely held atom.", "The carriers' medians are weighted by the heat that each mode carries, and that of the free path needn't be the product of the other two. These medians follow whichever modes still carry the heat, so more scattering can raise them.", "Branches are counted from the lowest at each wavevector.", "The phonons' mesh has 729 wavevectors, and a listed mode's share of the heat is that of all its equivalent wavevectors together. The modes nearest Γ also stand for the longer waves that the mesh misses, so their shares, and those of the lowest frequencies, depend on the mesh.", "Tunnelling between branches is in the conductivity, and is left out of the shares of the heat and of the medians.", "The grains' walls are taken to scatter every phonon.", "Wavevectors q are in the reciprocal axes of the conventional cell.", "The remaining notes are on the crystal's structure and ground state.", "The gap in r²SCAN is typically 20 to 30% too narrow, by our tests."], "values": {"conductivity_W_per_m_K": 15, "isotopically_pure_conductivity_W_per_m_K": 15, "conductivity_in_100_nm_grains_W_per_m_K": 7.9, "frequency_below_which_heat_is_carried_in_100_nm_grains_cm-1": {"50%": 103, "90%": 245}, "percent_of_heat_by_the_lowest_three_branches_in_100_nm_grains": 62, "lattice_thermal_diffusivity_mm2_per_s": 5.6, "isochoric_heat_capacity_MJ_per_m3_K": 2.7, "heat_carriers": {"median_free_path_nm": 95, "median_speed_km_per_s": 3.9, "median_lifetime_ps": 23, "percent_of_heat_capacity_that_carries_half_the_heat": 0.6}, "frequency_below_which_heat_is_carried_cm-1": {"50%": 66, "90%": 211}, "percent_of_heat_by_frequency_cm-1": {"0 to 50": 20, "50 to 75": 33, "75 to 100": 14, "100 to 125": 12, "125 to 150": 3, "150 to 175": 2, "175 to 200": 4, "200 to 225": 4, "225 to 250": 3, "over 250": 4}, "percent_of_heat_by_branch": {"1": 28, "2": 28, "3": 23, "4": 2, "5": 2, "6": 1, "7 to 42": 17}, "modes_that_carry_the_most_heat": [{"branch": 3, "at": "q = (1/9, 1/9, 1/9)", "equivalent_wavevectors": 8, "frequency_cm-1": 59, "speed_km_per_s": 7.8, "lifetime_ps": 48, "percent_of_heat": 9.8}, {"branch": 3, "at": "q = (2/9, 0, 0)", "equivalent_wavevectors": 6, "frequency_cm-1": 63, "speed_km_per_s": 7.3, "lifetime_ps": 43, "percent_of_heat": 5.3}, {"branch": 2, "at": "q = (1/9, 1/9, 1/9)", "equivalent_wavevectors": 8, "frequency_cm-1": 29, "speed_km_per_s": 3.9, "lifetime_ps": 97, "percent_of_heat": 4.8}, {"branch": 1, "at": "q = (1/9, 1/9, 1/9)", "equivalent_wavevectors": 8, "frequency_cm-1": 29, "speed_km_per_s": 3.9, "lifetime_ps": 97, "percent_of_heat": 4.8}, {"branch": 1, "at": "q = (1/3, 1/9, 1/9)", "equivalent_wavevectors": 24, "frequency_cm-1": 58, "speed_km_per_s": 4.2, "lifetime_ps": 38, "percent_of_heat": 4.7}, {"branch": 1, "at": "q = (2/9, 0, 0)", "equivalent_wavevectors": 6, "frequency_cm-1": 39, "speed_km_per_s": 4.3, "lifetime_ps": 85, "percent_of_heat": 3.8}, {"branch": 2, "at": "q = (2/9, 0, 0)", "equivalent_wavevectors": 6, "frequency_cm-1": 39, "speed_km_per_s": 4.3, "lifetime_ps": 85, "percent_of_heat": 3.8}, {"branch": 2, "at": "q = (1/3, 1/9, 1/9)", "equivalent_wavevectors": 24, "frequency_cm-1": 59, "speed_km_per_s": 3.8, "lifetime_ps": 34, "percent_of_heat": 3.5}], "heat_capacity_weighted_anharmonic_linewidth_percent_of_frequency": 1.8, "cubic_forces_at_classical_thermal_displacements_percent_of_harmonic": 16, "four_phonon_percent_of_heat_carrying_phonons_scattering": 6, "tunnelling_percent_of_conductivity": 4}, "structure": {"origin_choice": 2, "cell": {"a": 8.727}, "sites": [["Zn", "8a", 0.125, 0.125, 0.125], ["Sc", "16d", 0.5, 0.5, 0.5], ["O", "32e", 0.2587, 0.2587, 0.2587]], "relaxed_in": "r²SCAN", "starting_structure": "a calculated one from the Open Quantum Materials Database"}, "ground_state": {"method": "r²SCAN", "program": "dft", "energy_above_hull_meV_per_atom": 41, "magnetic_order": "none"}, "notes_on_the_results": {"notes": ["The conductivity would be 6% higher without four-phonon scattering, and unchanged in the relaxation-time approximation.", "Our own correction for the longest sound waves, which phono3py's mesh samples poorly, gives 16% of the conductivity.", "Tunnelling isn't calculated again for the mean values without four-phonon scattering, with one isotope of each element and in grains, but is held at 0.54 W/(m K).", "By the fitted force constants, the lowest optical mode at Γ is 116 cm⁻¹, with 88% of its kinetic energy on Sc and 12% on O; and the lowest mode of the waves that double the cell, at L, is 99 cm⁻¹, moving the atoms mostly across the wavevector, with 50% of its kinetic energy on Sc, 27% on Zn and 23% on O.", "A separate calculation of its harmonic spectrum, by frozen waves, found no imaginary mode at its own wavevectors."]}, "run_times": {"this_property": ["Drawing of randomly displaced supercells: 1 s on 4 vCPUs (AMD EPYC).", "r²SCAN single point, 30 runs: from 12 s (42 atoms, 4 k-points) to 28 s (70 atoms, 4 k-points) on 4 vCPUs (AMD EPYC), summing to 11 min.", "r²SCAN single point, 18 runs: from 9 s (56 atoms, 2×2×2 k-mesh) to 19 s (70 atoms, 12 k-points) on 16 vCPUs (AMD EPYC), summing to 3.8 min.", "r²SCAN DFPT permittivity and Born charges with their ground state (14 atoms, 4×4×4 k-mesh, further k-points of its own for the field's response): 38 s on 4 vCPUs (AMD EPYC 7R43).", "phono3py and FourPhonon, phonon Boltzmann transport with three-phonon scattering and randomly sampled four-phonon processes, after a fit of force constants to given forces (14 atoms, 729 three-phonon q-points): 81 s on 16 vCPUs (Intel Xeon).", "Together these used 2.1 vCPU-hours."]}}